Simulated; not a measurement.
{"formula": "SrMgAgAl2", "space_group": "Imm2", "property": "relaxed structure and formation energy", "method": {"name": "r²SCAN", "program": "dft", "known_error": "On alloys and other crystals with few anions or none in our tests, it missed measured formation enthalpies by 0.05 eV per atom and volumes by 1.5% on average. Its competing phases and elements may have used any of our builds. Put on one zero, their energies agreed within 0.13 meV per atom in nine of ten, but about one magnetic run in fifty ended in another state."}, "notes": ["A learned potential took the relaxation's first steps, and DFT finished it. No distortion of lower symmetry was looked for, except any that an order of spins or orbitals brings, so the crystal may be unstable against one.", "The hull is built from a list of measured and predicted phases of these elements, in the same method. Most of those were relaxed by a learned potential and then loosely by DFT, which in a few left the potential's cell as it was.", "In our tests the cohesive energies of 22 transition metals missed by 0.4 eV per atom on average, and a compound carries its elements' errors in proportion.", "The states at the Fermi level are averaged over about 0.1 eV.", "A label such as Al1 counts that element's sites, in the structure's order.", "The formation energy is relative to fcc Sr (ferromagnetic in r²SCAN, unlike the real metal; the moments lower that metal by about 8 meV per Sr atom), hcp Mg, fcc Ag and fcc Al.", "Our list of phases has no other structure of this formula, so none was compared."], "values": {"formation_energy_eV_per_atom": -0.243, "energy_above_hull_meV_per_atom": 22, "cohesive_energy_eV_per_atom": 2.96, "band_gap_eV": 0.0, "states_at_fermi_level_per_eV_per_atom": 0.45, "unenhanced_sommerfeld_coefficient_mJ_per_K2_per_mol_of_atoms": 1.05, "density_g_per_cm3": 3.89, "volume_Å3_per_atom": 23.37, "magnetic_order": "none", "dimensions_of_bonding": 3, "is_polar": true, "nearest_neighbours_Å": {"Ag–Al": 2.62, "Al–Al": 2.72, "Mg–Ag": 2.72, "Sr–Al": 3.43}, "neighbours": {"Sr": "8 Al (4 at 3.43, 2 at 3.66 and 2 at 3.67 Å), 4 Ag at 3.44 Å and 4 Mg (2 at 3.65 and 2 at 3.68 Å)", "Mg": "2 Ag at 2.72 Å, 6 Al (2 at 2.78 and 4 at 3.18 Å) and 4 Sr (2 at 3.65 and 2 at 3.68 Å) [distorted cuboctahedron]", "Ag": "3 Al (1 at 2.62 and 2 at 2.78 Å), 2 Mg at 2.72 Å and 4 Sr at 3.44 Å", "Al1": "1 Ag at 2.62 Å, 2 Al at 2.72 Å, 2 Mg at 2.78 Å and 4 Sr at 3.43 Å", "Al2": "2 Al at 2.72 Å, 2 Ag at 2.78 Å, 4 Mg at 3.18 Å and 4 Sr (2 at 3.66 and 2 at 3.67 Å) [distorted cuboctahedron]"}, "lowest_mixture_of_other_formulas": [{"formula": "SrAgAl3", "space_group": "I4mm", "share_of_atoms": 0.5, "formation_energy_eV_per_atom": -0.3, "structure_is_from": "the Materials Project"}, {"formula": "SrMg4Ag2", "space_group": "P4_2/mnm", "share_of_atoms": 0.35, "formation_energy_eV_per_atom": -0.2, "structure_is_from": "Alexandria"}, {"formula": "SrAl2", "space_group": "Imma", "share_of_atoms": 0.15, "formation_energy_eV_per_atom": -0.3, "structure_is_from": "the Materials Project"}], "energy_above_that_mixture_meV_per_atom": 22}, "structure": {"cell": {"a": 4.433, "b": 4.548, "c": 11.593}, "sites": [["Sr", "2a", 0, 0, 0], ["Mg", "2b", 0, 0.5, 0.2497], ["Ag", "2a", 0, 0, 0.6139], ["Al", "2a", 0, 0, 0.3882], ["Al", "2b", 0, 0.5, 0.7514]], "relaxed_in": "r²SCAN", "before_relaxation": {"source": "a calculated one from the Alexandria database", "space_group": "Imm2", "cell": {"a": 4.452, "b": 4.521, "c": 11.751}, "sites": [["Sr", "2a", 0, 0, 0], ["Mg", "2b", 0, 0.5, 0.2505], ["Ag", "2a", 0, 0, 0.6142], ["Al", "2a", 0, 0, 0.3903], ["Al", "2b", 0, 0.5, 0.7537]]}}, "notes_on_the_results": {"notes": ["No moments survive from a start with parallel spins."]}, "run_times": {"relaxation_and_ground_state": ["The learned potential PET-MAD, first guess at the structure, which DFT may not use (5 atoms): 12 s on 4 vCPUs (AMD EPYC).", "r²SCAN single point, 4 runs (5 atoms): from 7 s (256 k-points, light settings) to 15 s (864 k-points) on 4 vCPUs (AMD EPYC), summing to 45 s.", "r²SCAN relaxation (5 atoms, 320 k-points, 5 steps): 18 s on 4 vCPUs (AMD EPYC).", "r²SCAN single point with band energies (5 atoms, 432 k-points, bands at 306 k-points): 32 s on 4 vCPUs (AMD EPYC).", "Together these used 7.1 vCPU-minutes."]}}